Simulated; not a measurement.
{"formula": "C12H11ClN4O2", "space_group": "P-1", "property": "Bader charges", "method": {"name": "r²SCAN+rVV10, with Bader's analysis of the density", "program": "our DFT code", "known_error": "In our tests on over 100 crystals, our DFT code's and VASP's mean charges of an element differed by 0.01 e in the median, and by about 0.3 e at most, in perchlorates, where our DFT code's match a calculation with all the electrons."}, "notes": ["Sites are numbered by element in the order of the structure's list, and are given only where an element's atoms differ by 0.05 e or more.", "A Bader charge is not an oxidation state: in a salt it's usually smaller, and in an alloy it also counts how the atoms share the space.", "Our own script averages the atoms' charges, and gives any maximum of the density on a bond between two like atoms of a non-metal or metalloid to those atoms.", "The remaining notes are on the crystal's structure and ground state.", "In a crystal of molecules, the gap in r²SCAN+rVV10 was typically 35 to 45% narrower than by G₀W₀ in our tests."], "structure": {"cell": {"a": 6.533, "b": 7.211, "c": 12.919, "alpha": 98.35, "beta": 98.07, "gamma": 90.51}, "sites": [["C", "2i", 0.0296, 0.2703, 0.4802], ["C", "2i", 0.0633, 0.1866, 0.2958], ["C", "2i", 0.1279, 0.9102, 0.7211], ["C", "2i", 0.1424, 0.2739, 0.3979], ["C", "2i", 0.1438, 0.6967, 0.1179], ["C", "2i", 0.1647, 0.8192, 0.5393], ["C", "2i", 0.1747, 0.1976, 0.207], ["C", "2i", 0.244, 0.9123, 0.6388], ["C", "2i", 0.2886, 0.4708, 0.7379], ["C", "2i", 0.3491, 0.7698, 0.1017], ["C", "2i", 0.3645, 0.5858, 0.8402], ["C", "2i", 0.4229, 0.2191, 0.0371], ["H", "2i", 0.0203, 0.7644, 0.0721], ["H", "2i", 0.0884, 0.338, 0.559], ["H", "2i", 0.1115, 0.1207, 0.1303], ["H", "2i", 0.1318, 0.7296, 0.2017], ["H", "2i", 0.1211, 0.5468, 0.0907], ["H", "2i", 0.1354, 0.4137, 0.7414], ["H", "2i", 0.1908, 0.9806, 0.7994], ["H", "2i", 0.2923, 0.3455, 0.4116], ["H", "2i", 0.2826, 0.5561, 0.6745], ["H", "2i", 0.3953, 0.9811, 0.6533], ["H", "2i", 0.3921, 0.3556, 0.7214], ["O", "2i", 0.281, 0.1141, 0.9926], ["O", "2i", 0.4657, 0.8699, 0.1686], ["N", "2i", 0.2744, 0.5991, 0.924], ["N", "2i", 0.3421, 0.2994, 0.223], ["N", "2i", 0.4037, 0.7169, 0.0008], ["N", "2i", 0.4531, 0.3089, 0.1421], ["Cl", "2i", 0.3089, 0.8082, 0.4355]], "relaxed_in": "r²SCAN+rVV10", "starting_structure": "a measured one from the Crystallography Open Database"}, "values": {"mean_charges_e": {"C": 0.42, "H": 0.09, "O": -1.22, "N": -0.84, "Cl": -0.25}, "charges_of_unlike_sites_e": {"C1": 0.01, "C2": 0.0, "C3": -0.04, "C4": -0.02, "C5": -0.05, "C6": 0.02, "C7": 0.67, "C8": 0.01, "C9": 0.01, "C10": 1.47, "C11": 1.1, "C12": 1.9, "H1": 0.11, "H2": 0.07, "H3": 0.12, "H4": 0.05, "H5": 0.08, "H6": 0.06, "H7": 0.12, "H8": 0.09, "H9": 0.07, "H10": 0.11, "H11": 0.08, "N1": -0.78, "N2": -0.77, "N3": -0.9, "N4": -0.9}, "mean_basin_volumes_Å3": {"C": 9.1, "H": 6.3, "O": 16.9, "N": 12.5, "Cl": 32.3}}, "ground_state": {"method": "r²SCAN+rVV10", "program": "our DFT code", "energy_above_hull_meV_per_atom": 301, "magnetic_order": "none"}, "notes_on_the_results": {"notes": ["The remaining notes are on the crystal's structure and ground state.", "Its volume ends 6% smaller than in the measured structure from which it began. The calculation leaves out thermal and zero-point expansion."]}, "run_times": {"this_property": ["Our DFT code, r²SCAN+rVV10 single point with Bader charges (60 atoms, 80 k-points): 45 s on 16 vCPUs (Intel Xeon)."]}}